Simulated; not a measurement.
{"guest": "C", "face": "Ru(10-11)", "about": "C on the face and between the atoms under it. That bears on whether it gathers at the face of a growing film of Ru, or is buried in it. The face was cut from the crystal with a = 2.71, c = 4.28 Å.", "coverage": "1 C atom in the cell, or 1.5 on each nm²", "method": "Plane-wave PAW DFT in VASP 6.6.1, with its usual datasets at 450 eV. rev-vdW-DF2 made the structures, from the proposals of the learned potential PET-MAD. RPBE, BEEF-vdW and r²SCAN+rVV10 are single points on those, with all lengths scaled to each one's own lattice. The face is an ideal one, in a small cell with no other defect, and energies are electronic unless they say otherwise. The slab is Ru60, 10.5 Å thick with its lowest 20 atoms held, in a cell of 0.66 nm² by 24.1 Å. Its k-mesh is 3×3 for structures and 4×4 shifted for energies, which are extrapolated from a Gaussian smearing of 0.2 eV, and have a dipole correction. The slab's runs have no spin, and each state was tested for a magnet from one start in rev-vdW-DF2. Against rev-vdW-DF2's, lengths are +0.9% in RPBE, +0.8% in BEEF-vdW, -0.3% in r²SCAN+rVV10. A depth is measured from the surface that a ball of radius 4 Å traces as it rolls over the film's nuclei. An atom is on the face where that is negative, shallow down to 2.15 Å, and deep from there to 4.3 Å.", "search": "PET-MAD relaxed 175 starts of the atom, on the face and under it, and found 19 minima that leave the other atoms on their sites. DFT relaxed the lowest few of each zone, and also started in up to three shallow holes where PET-MAD has no minimum. A zone's state is the lowest that ended there. Any structure in which whole planes of the film had slid was set aside, even if lower, since these values are for the unfaulted film. PET-MAD then tried 38 bands between near minima, and 48 pushes of the atom. A top is the highest saddle that DFT converged on the lowest route that was found between two states, and was followed down on both sides. A route may begin at any site on the face whose depth is less than −0.8 Å, since moves along the face are taken to be easier. A lower state or route may exist, and a hop this near the face needn't have the bulk's barrier. Last, as a test, each buried state with a film atom over 0.6 Å off its clean site was shaken at random, by about 0.08 Å an atom, and relaxed again. One such shake can miss an unstable state.", "known_errors": ["Our check against measurements, mostly quoted ones, had only lone atoms in pure metals, with no halogen and only two on a lattice site. It added the interstitials' zero-point energies. For the deepest H's energy against the enthalpy of solution in the bulk, in 14 cases (H), rev-vdW-DF2 was off by a mean 0.11 eV (24% of their mean size), and by 21% in the changes between them, which met our mark. The first figure is 42% in RPBE, 52% in BEEF-vdW and 23% in r²SCAN+rVV10. For the face's state against the deepest, beside the enthalpy of segregation, in 15 cases (C, S, Si and H), rev-vdW-DF2 was off by a mean 0.29 eV (23% of their mean size), and by 56% in the changes between them, which missed our mark. The first figure is 25% in RPBE, 25% in BEEF-vdW and 30% in r²SCAN+rVV10. Those on a lattice site were off by 0.70 eV (50%) and 0.75 eV (79%), against measurements that we had marked beforehand as weak.", "For the barriers against measured ones, most of which are of diffusion in the bulk and were set beside the inner hop's, in 15 cases (C, H, N and O), rev-vdW-DF2 was off by a mean 0.24 eV (18% of their mean size), and by 34% in the changes between them, which missed our mark. The first figure is 17% in RPBE, 19% in BEEF-vdW and 19% in r²SCAN+rVV10.", "In random samples, the differences between a case's states and tops moved by a mean 0.01 eV (1% of their mean size) and at most 0.10 eV, in 174 cases, with two more k-points each way in rev-vdW-DF2. Lone atoms' formation energies then moved by a mean 0.01 eV (1% of their mean size) and at most 0.14 eV, in 171 cases. The Bader charges' grid wasn't tested.", "Our DFT code, a second code with its own datasets, differed on the energies between states and tops by a mean 0.02 eV (1% of their mean size) and at most 0.14 eV, in 122 cases, and in r²SCAN+rVV10 by a mean 0.02 eV (1% of their mean size) and at most 0.15 eV, in 122 cases. It didn't repeat the formation energies.", "On lattice sites, a larger slab moved those differences in rev-vdW-DF2 by a mean 0.11 eV (13% of their mean size) and at most 0.53 eV, in 18 cases, and the formation energies by a mean 0.09 eV (5% of their mean size) and at most 0.59 eV, in 20 cases.", "Between the atoms, a larger slab moved those differences in rev-vdW-DF2 by a mean 0.08 eV (4% of their mean size) and at most 0.37 eV, in 9 cases, and the formation energies by a mean 0.05 eV (4% of their mean size) and at most 0.20 eV, in 9 cases.", "With three times the starts, on the same potential, 1 of 119 states and 1 of 15 tops were new or over 0.05 eV lower."], "states": {"on the face": {"formation_energy_eV": {"from": "CH4 less 2 H2, in the gas", "rev-vdW-DF2": 0.49, "RPBE": 0.86, "BEEF-vdW": 0.7, "r²SCAN+rVV10": 0.56, "range": "0.37 eV, 57% of their mean size", "signs": "agree"}, "in_rev-vdW-DF2": {"depth_Å": -1.03, "height_over_the_clean_face's_outermost_atoms_Å": 0.43, "nearest_neighbours_Å": {"Ru": [2.01, 2.01, 2.04, 2.04, 2.41]}, "bader_charge_e": -0.73, "largest_move_of_a_film_atom_Å": 0.09, "strain_energy_of_the_film_without_its_guests_on_the_structures_mesh_eV": 0.17, "wavenumbers_cm-1": "350 526 544", "it_and_its_neighbours_Å": "C 0.00 0.00 0.43; Ru 0.34 -1.94 0.03; Ru -1.95 -0.30 0.03; Ru -0.33 1.90 -0.23; Ru 1.90 0.29 -0.23; Ru -0.15 -0.21 -1.97"}}, "shallow": {"formation_energy_eV": {"from": "CH4 less 2 H2, in the gas", "rev-vdW-DF2": 2.13, "RPBE": 2.47, "BEEF-vdW": 2.24, "r²SCAN+rVV10": 2.31, "range": "0.34 eV, 15% of their mean size", "signs": "agree"}, "energy_over_that_on_the_face_eV": {"rev-vdW-DF2": 1.65, "RPBE": 1.62, "BEEF-vdW": 1.54, "r²SCAN+rVV10": 1.76, "range": "0.22 eV, 13% of their mean size", "signs": "agree"}, "in_rev-vdW-DF2": {"depth_Å": 0.21, "height_over_the_clean_face's_outermost_atoms_Å": -0.46, "nearest_neighbours_Å": {"Ru": [1.88, 2.03, 2.08, 2.11, 2.21]}, "bader_charge_e": -0.68, "largest_move_of_a_film_atom_Å": 0.98, "strain_energy_of_the_film_without_its_guests_on_the_structures_mesh_eV": 1.56, "wavenumbers_cm-1": "322 375 701", "it_and_its_neighbours_Å": "C 0.00 0.00 -0.46; Ru 1.54 0.00 0.63; Ru -1.66 -1.16 -0.30; Ru -1.40 1.47 0.01; Ru 0.14 -1.04 -2.29; Ru 0.36 1.57 -1.97"}}, "deep": {"formation_energy_eV": {"from": "CH4 less 2 H2, in the gas", "rev-vdW-DF2": 2.54, "RPBE": 2.85, "BEEF-vdW": 2.62, "r²SCAN+rVV10": 2.78, "range": "0.31 eV, 11% of their mean size", "signs": "agree"}, "energy_over_that_on_the_face_eV": {"rev-vdW-DF2": 2.05, "RPBE": 1.99, "BEEF-vdW": 1.92, "r²SCAN+rVV10": 2.22, "range": "0.30 eV, 15% of their mean size", "signs": "agree"}, "in_rev-vdW-DF2": {"depth_Å": 2.83, "height_over_the_clean_face's_outermost_atoms_Å": -3.12, "nearest_neighbours_Å": {"Ru": [2.01, 2.01, 2.01, 2.01, 2.01, 2.02]}, "bader_charge_e": -0.79, "largest_move_of_a_film_atom_Å": 0.15, "strain_energy_of_the_film_without_its_guests_on_the_structures_mesh_eV": 0.72, "wavenumbers_cm-1": "550 624 631", "it_and_its_neighbours_Å": "C 0.00 0.00 -3.12; Ru 1.03 1.44 -4.07; Ru -0.84 1.30 -1.84; Ru 1.50 -0.39 -1.84; Ru 0.83 -1.31 -4.40; Ru -1.50 0.37 -4.40; Ru -1.04 -1.44 -2.16"}}}, "barriers": {"rates": "By transition-state theory for one atom, at kT/h over the highest in free energy of the top and the two states, with no tunnelling or count of equivalent paths. Only that atom vibrates, harmonically and as in rev-vdW-DF2, with modes under 50 cm⁻¹ raised to that. At a top it has the two modes across its own motion.", "°C": [200, 300, 400], "from the face to the shallow state": {"route": "PET-MAD had no route, so DFT searched from the straight line between the buried state and a near site on the face.", "inward": {"barrier_eV": {"rev-vdW-DF2": 1.69, "RPBE": 1.63, "BEEF-vdW": 1.58, "r²SCAN+rVV10": 1.76, "range": "0.18 eV, 11% of their mean size"}, "rev-vdW-DF2_zero_point_change_to_the_top_eV": -0.02, "rev-vdW-DF2_prefactor_at_300_°C_per_s": "8.5e+12", "log10_rate_constant_per_s": {"rev-vdW-DF2": [-4.9, -1.7, 0.5], "RPBE": [-4.2, -1.2, 0.9], "BEEF-vdW": [-3.7, -0.8, 1.3], "r²SCAN+rVV10": [-5.7, -2.3, 0.0], "range": [2.0, 1.5, 1.3]}}, "outward": {"barrier_eV": {"rev-vdW-DF2": 0.04, "RPBE": 0.01, "BEEF-vdW": 0.03, "r²SCAN+rVV10": 0.0, "range": "0.04 eV, of values near zero"}, "rev-vdW-DF2_zero_point_change_to_the_top_eV": -0.02, "rev-vdW-DF2_prefactor_at_300_°C_per_s": "7.5e+12", "log10_rate_constant_per_s": {"rev-vdW-DF2": [12.6, 12.7, 12.7], "RPBE": [12.9, 13.0, 13.0], "BEEF-vdW": [12.7, 12.7, 12.8], "r²SCAN+rVV10": [13.0, 13.1, 13.1], "range": [0.4, 0.4, 0.4]}}, "top_in_rev-vdW-DF2": {"depth_Å": -0.15, "height_over_the_clean_face's_outermost_atoms_Å": -0.14, "nearest_neighbours_Å": {"Ru": [1.86, 1.93, 2.06, 2.29]}, "bader_charge_e": -0.68, "largest_move_of_a_film_atom_Å": 1.0, "strain_energy_of_the_film_without_its_guests_on_the_structures_mesh_eV": 1.67, "wavenumbers_cm-1": "291 793", "it_and_its_neighbours_Å": "C 0.00 0.00 -0.14; Ru 1.70 0.21 0.59; Ru -1.64 -1.01 -0.29; Ru -1.26 1.63 0.01; Ru 0.24 -0.83 -2.26"}, "minima_on_its_two_sides_in_rev-vdW-DF2": {"outer": {"is": "on the face", "depth_Å": -1.36, "eV_against_the_top_on_the_structures_mesh": -0.73}, "inner": {"is": "shallow", "depth_Å": 0.21, "eV_against_the_top_on_the_structures_mesh": -0.05}}}, "from the shallow state to the deep state": {"route": "PET-MAD's route has 4 saddles, of which DFT tried the highest 3. DFT tried the tops of 3 routes.", "inward": {"no_single_barrier_or_rate": "In rev-vdW-DF2 on the structures' mesh, the route passes a minimum 0.69 eV under this state, at a depth of -1.4 Å, from which it has to climb 2.72 eV. That minimum would hold the atom, and the top's height wouldn't give the time that this way takes.", "top_over_this_state_eV": {"rev-vdW-DF2": 2.03, "RPBE": 1.91, "BEEF-vdW": 1.89, "r²SCAN+rVV10": 2.12, "range": "0.23 eV, 12% of their mean size"}}, "outward": {"barrier_eV": {"rev-vdW-DF2": 1.62, "RPBE": 1.54, "BEEF-vdW": 1.52, "r²SCAN+rVV10": 1.65, "range": "0.13 eV, 8% of their mean size"}, "rev-vdW-DF2_zero_point_change_to_the_top_eV": -0.02, "rev-vdW-DF2_prefactor_at_300_°C_per_s": "7.7e+12", "log10_rate_constant_per_s": {"rev-vdW-DF2": [-4.3, -1.2, 0.9], "RPBE": [-3.3, -0.5, 1.5], "BEEF-vdW": [-3.1, -0.3, 1.7], "r²SCAN+rVV10": [-4.6, -1.5, 0.7], "range": [1.5, 1.2, 1.0]}}, "top_in_rev-vdW-DF2": {"depth_Å": 3.1, "height_over_the_clean_face's_outermost_atoms_Å": -3.41, "nearest_neighbours_Å": {"Ru": [1.84, 1.85, 1.89, 2.24]}, "bader_charge_e": -0.63, "largest_move_of_a_film_atom_Å": 0.5, "strain_energy_of_the_film_without_its_guests_on_the_structures_mesh_eV": 1.93, "wavenumbers_cm-1": "672 883", "it_and_its_neighbours_Å": "C 0.00 0.00 -3.41; Ru -0.69 0.79 -1.90; Ru -0.34 -1.67 -4.14; Ru 1.38 0.78 -4.44; Ru 1.63 -0.99 -2.24"}, "minima_on_its_two_sides_in_rev-vdW-DF2": {"outer": {"is": "deep", "depth_Å": 2.85, "eV_against_the_top_on_the_structures_mesh": -0.28}, "inner": {"is": "deep", "depth_Å": 3.69, "eV_against_the_top_on_the_structures_mesh": -1.56}}}}, "run_times": ["rev-vdW-DF2 single points on a crystal at several volumes in VASP (2 atoms): 370 s on 16 vCPUs (AMD EPYC).", "RPBE single points on a crystal at several volumes in VASP (2 atoms): 45 s on 16 vCPUs (AMD EPYC).", "BEEF-vdW single points on a crystal at several volumes in VASP (2 atoms): 384 s on 16 vCPUs (AMD EPYC).", "r²SCAN+rVV10 single points on a crystal at several volumes in VASP (2 atoms): 132 s on 16 vCPUs (AMD EPYC).", "a search with the learned potential PET-MAD, 6 runs (60 to 61 atoms): 24 to 1,697 s each on 16 vCPUs (AMD EPYC, Intel Xeon).", "rev-vdW-DF2 relaxation of a slab in VASP, with the learned potential PET-MAD choosing the steps, 13 runs (60 to 61 atoms): 659 to 2,069 s each on 16 vCPUs (AMD EPYC, Intel Xeon).", "rev-vdW-DF2 single point on a slab in VASP, with Bader's charges by critic2, 18 runs (60 to 61 atoms): 771 to 3,677 s each on 16 vCPUs (AMD EPYC, Intel Xeon).", "RPBE, BEEF-vdW and r²SCAN+rVV10 single points on a slab in VASP, 8 runs (60 to 61 atoms): 2,955 to 8,984 s each on 16 vCPUs (AMD EPYC, Intel Xeon).", "rev-vdW-DF2 test for spin in VASP (60 atoms): 2,128 s on 16 vCPUs (Intel Xeon).", "rev-vdW-DF2 test for spin, force constants of a guest, and single point without it in VASP, 7 runs (61 atoms): 3,816 to 9,122 s each on 16 vCPUs (AMD EPYC).", "rev-vdW-DF2 band between two minima in VASP, with the learned potential PET-MAD choosing the steps, 3 runs (61 atoms): 8,060 to 29,318 s each on 32 vCPUs (AMD EPYC).", "rev-vdW-DF2 search for a saddle in VASP, with the learned potential PET-MAD choosing the steps, 5 runs (61 atoms): 1,883 to 4,110 s each on 16 vCPUs (AMD EPYC, Intel Xeon).", "rev-vdW-DF2 relaxations from a saddle's two sides in VASP, with the learned potential PET-MAD choosing the steps (61 atoms): 7,838 s on 16 vCPUs (AMD EPYC).", "rev-vdW-DF2 relaxation of a molecule, and its single points in four functionals, in VASP, 2 runs (2 to 5 atoms): 132 to 153 s each on 16 vCPUs (AMD EPYC)."]}